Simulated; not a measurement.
{"formula": "TlNdS2", "space_group": "R-3m", "property": "point defect", "of": {"defect": "N on S's site"}, "method": {"name": "HSE06 supercell at one k-point, with the atoms held where r²SCAN+rVV10 left them after a search in PBEsol, and corrected for its size", "program": "VASP 6.6.1, with our DFT code for the band gap and the permittivities, and pydefect 0.10.1 for the correction"}, "notes": ["Charges from +1 to −1 were calculated, in a supercell of 48 atoms whose images lie 11.4 Å apart. There, at one mean-value k-point, away from Γ, VASP relaxed ten defect structures with PBEsol, and then, with r²SCAN+rVV10, the best at each charge that the defect held. A relaxation stops, often at its first step in the second functional, once it is predicted to gain under 4 meV more in the first or 8 meV in the second, and that gain is counted. One that runs out of steps may have up to 50 meV left. The size correction (after Kumagai and Oba) uses a static permittivity of 20 to 27 by axis.", "Only the nearest neighbours are listed, so longer bonds may be left out.", "A shallow level's depth isn't the hybrid's own, since the model takes its mass and permittivity from the study in r²SCAN.", "The remaining notes are on the crystal's structure and ground state.", "Nd is calculated as trivalent, with its 4f electrons held in the core, so their moment and levels are left out. Its PAW file is pslibrary's, regenerated with an added f projector that was set by agreement with VASP.", "The gap in r²SCAN+rVV10 is typically 20 to 30% too narrow, by our tests.", "The ground state's values with spin–orbit coupling are our DFT code's without it, plus the changes that VASP finds in r²SCAN, since our DFT code can't add it with our PAW files that hold 4f electrons in the core."], "caution": "Some of these results are doubtful; see the notes after them.", "values": {"host_band_gap_eV": 2.16, "stable_charges": [0, -1], "transition_levels": [{"charges": "0/-1", "above_valence_band_eV": 0.0, "below_conduction_band_eV": 2.16, "kind": "shallow acceptor"}]}, "structure": {"cell": {"a": 4.145, "c": 22.288}, "sites": [["Tl", "3a", 0, 0, 0], ["Nd", "3b", 0, 0, 0.5], ["S", "6c", 0, 0, 0.2358]], "relaxed_in": "r²SCAN+rVV10", "starting_structure": "a calculated one from the Materials Project"}, "ground_state": {"method": "r²SCAN+rVV10", "program": "our DFT code", "energy_above_hull_meV_per_atom": 0, "magnetic_order_without_4f_moments": "none"}, "notes_on_the_results": {"notes": ["VASP then ran HSE06 on three of the defect's structures and on the perfect cell, with the atoms held. Those are the states that were stable in r²SCAN or might become so, and the hybrid hasn't tested any other charge. The valence-band top is the perfect cell's highest level, moved by r²SCAN's step from its k-point to the true top, and the gap of 2.2 eV is HSE06's by our DFT code. These values leave out spin–orbit coupling, which hardly changes the ground state's gap. The 4f electrons of Nd are held in the core, so any band edge, level or trapping that they would bring is left out.", "As the Fermi level rises through the gap, the defect's charge goes from 0 to −1. (0/−1) is shallow: no deeper state of its hole was found, and a hydrogen-like model with a calculated band mass of 0.35 free-electron masses binds it by under 0.01 eV. No positive state was found to be stable in the gap (though the crossing (+1/−1) lies only 0.05 eV inside the valence band).", "Counting from the valence-band top, the study from r²SCAN+rVV10's energies, in the same gap, has (0/−1) shallow, under 0.01 eV from the valence-band top by a hydrogen-like model.", "At a charge of −1, it has 3 Nd at 2.28 Å, where S had 3 Nd at 2.85 Å and 3 Tl at 3.23 Å (of which 3 Tl are now 3.66 to 3.68 Å away), and lies 0.7 Å off the site.", "In HSE06 some of the charge is in a band at a charge of 0, so that state is left out.", "These further numbers aren't settled. A state at a charge of 0 isn't counted, since some of the charge is in a band. If it is counted, then by HSE06's own states, at +1, 0 and −1, (0/−1) lies 0.10 eV inside the valence band. The energy of so spread a hole depends on the cell. At its one k-point, the perfect crystal's highest filled level lies 0.28 eV below the valence-band top, and the hole gains up to 0.10 eV by exchange with itself."], "on_the_method": {"known_error": "Only two deep acceptors' levels were checked, which were 0.06 and 0.13 eV deeper than measured."}}, "run_times": {"this_property": ["Our DFT code, r²SCAN single point, 2 runs (4 atoms): 5 s (100 k-points) and 6 s (392 k-points) on 4 vCPUs (AMD EPYC).", "Our DFT code, r²SCAN single point with band energies, 3 runs (4 atoms): from 6 s (100 k-points, bands at 42 k-points) to 8 s (100 k-points, bands at 68 k-points) on 4 vCPUs (AMD EPYC), summing to 20 s.", "Our DFT code, HSE06 single point with band energies, 2 runs (4 atoms, 100 k-points): 2.1 min (bands at 1 k-point) and 2.5 min (bands at 3 k-points) on 16 vCPUs (AMD EPYC).", "Our DFT code, r²SCAN DFPT Γ-point phonons, permittivity and Born charges with their ground state (4 atoms, 196 k-points, 256-point k-mesh for the field's response in a reduced basis, 1,920-point k-mesh for the sum of the electric susceptibility): 4.1 min on 4 vCPUs (AMD EPYC).", "pydefect, finite-size charge corrections, 11 runs: 2 s each on 4 vCPUs, summing to 22 s.", "Its runs, timed or not, include those on the perfect crystal, and the semilocal search for the defect's structures."]}}